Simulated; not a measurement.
{"material": "amorphous Al₉₀Sc₁₀ oxide", "family": "amorphous high-κ oxides", "design": {"base": "Al", "second": "Sc", "second_percent": 10, "third": null, "third_percent": 0, "fourth": null, "fourth_percent": 0, "nitrogen": 0}, "nominal_atomic_percent": {"Al": 36.0, "O": 60.0, "Sc": 4.0}, "method": "One cell of this glass, which learned potentials quenched from the melt and DFT then relaxed. One cell's values scatter about the glass's. Springs kept the hot anions from pairing. So fast a quench leaves more disorder than a real glass has, and the composition may really crystallise or unmix. VASP then calculated the cells in r²SCAN+rVV10 at one k-point, without spin. A cell counts as relaxed if no force is over 0.15 eV/Å. A learned potential proposes how the ions follow a strain or a field, and directions in which it slides are pinned. That can leave one cell's modulus a fifth too high. The moduli are Voigt's averages, an upper bound. Neighbours are counted within 1.32 times the cation's usual distance to its three nearest anions, and their means are over the cations. The mean bond length averages each kind of bond's median. The formation energy is from the elements' crystals and molecules, whose runs had their own cutoff and k-meshes, with no correction. The electrons' responses are plain r²SCAN's. The spectrum is of independent electrons on a finer mesh, with the empty bands raised by HSE06's shift. Tauc's line is fitted where α is 30,000 to 200,000 per cm, and no gap is given where it ends well below the cells' lowest transitions. The index is at 633 nm, from ε∞ in a finite field, with that spectrum's dispersion.", "check_against_measurements": {"summary": "Against measurements on dense films and bulk glasses of oxides and oxynitrides, this method's mean error, and its root-mean-square error in a change, were: density 1% low and 5% (45 cases); Young's modulus 18% low and 21% (29 cases); index 1% high and 3% (34 cases); dielectric constant κ 3% low and 37% (76 cases); Tauc gap 13% low and 23% (31 cases, and 1 with no value). Over amorphous materials of all sorts, they were 1% high and 2% for 50 bond lengths, and 1% high and 13% for 53 coordination numbers. No formation energy or thermal conductivity was compared.", "properties": {"density": {"bar": "met", "least_change_taken_as_resolved": "12%"}, "Young's modulus": {"bar": "missed, with an error in a change of 21% (23% among films), against a bar of 11% and 64% for predicting no change", "least_change_taken_as_resolved": "26%"}, "refractive index": {"bar": "missed, with an error in a change of 4.1% among films, against a bar of 3.5% and 19% for predicting no change", "least_change_taken_as_resolved": "7%"}, "dielectric constant κ": {"bar": "missed, with an error in a change of 37% (45% among films), against a bar of 15% and 90% for predicting no change", "least_change_taken_as_resolved": "57%"}, "Tauc gap": {"bar": "missed, with an error in a change of 23%, against a bar of 9% and 39% for predicting no change", "least_change_taken_as_resolved": "26%"}, "mean bond length": {"bar": "missed, with an error in a change of 2.7% among films, against a bar of 2% and 22% for predicting no change", "least_change_taken_as_resolved": "4%"}, "mean coordination number": {"bar": "missed, with an error in a change of 13% (15% among films), against a bar of 10% and 69% for predicting no change", "least_change_taken_as_resolved": "17%"}}}, "atoms_in_the_cell": {"Al": 36, "O": 60, "Sc": 4}, "density_g_per_cm3": 3.247, "youngs_modulus_gpa": 154.721, "mean_coordination": 4.7, "mean_bond_length_angstrom": 1.851, "formation_energy_ev_per_atom": -3.298, "static_dielectric_constant": 9.224, "refractive_index": 1.722, "tauc_gap_ev": 5.925, "bulk_modulus_gpa": 101.157, "shear_modulus_gpa": 62.133, "electronic_dielectric_constant": 2.918, "hse06_gap_between_levels_at_gamma_ev": 5.828, "failures": [], "structure_from_the_learned_potential": {"cubic_cell_side_angstrom": 10.265, "positions_angstrom": {"Al": [[7.01, 8.296, 6.913], [8.653, 9.756, 0.605], [5.791, 4.892, 1.074], [0.076, 4.42, 1.475], [3.899, 4.545, 8.85], [9.22, 0.159, 7.857], [4.407, 0.263, 7.24], [1.276, 10.015, 2.576], [8.534, 5.732, 6.392], [2.428, 2.274, 8.619], [6.572, 3.922, 7.043], [7.828, 4.526, 9.726], [9.509, 1.492, 2.408], [7.129, 1.249, 6.748], [6.393, 0.812, 2.121], [7.292, 2.893, 4.094], [3.319, 8.348, 1.664], [0.689, 4.4, 4.778], [4.321, 2.541, 3.703], [9.731, 7.637, 8.524], [2.703, 7.099, 4.655], [5.637, 1.994, 9.56], [0.357, 1.468, 10.197], [10.204, 8.016, 4.595], [2.278, 1.482, 5.541], [7.708, 7.37, 1.176], [0.113, 7.694, 1.481], [2.199, 7.157, 9.364], [9.716, 0.722, 5.011], [3.307, 4.511, 1.692], [8.608, 5.638, 3.292], [7.553, 8.563, 3.72], [1.675, 9.14, 6.851], [5.547, 8.923, 9.582], [3.441, 1.335, 1.021], [3.973, 7.549, 7.365]], "O": [[1.07, 0.269, 5.886], [6.55, 3.477, 0.186], [7.583, 9.824, 7.546], [0.597, 2.378, 8.643], [3.628, 9.175, 6.279], [3.588, 1.092, 4.425], [2.148, 1.228, 10.104], [3.472, 6.271, 8.517], [6.991, 2.777, 5.772], [9.943, 4.341, 3.341], [5.079, 0.226, 8.846], [7.055, 8.849, 0.233], [6.491, 8.173, 5.21], [4.929, 4.374, 7.44], [1.785, 3.121, 5.33], [8.655, 1.814, 3.935], [2.577, 8.497, 8.254], [9.01, 9.317, 4.704], [3.641, 7.949, 3.413], [5.962, 2.084, 3.251], [4.016, 2.719, 9.401], [4.242, 4.946, 0.246], [8.427, 7.239, 7.37], [9.514, 4.479, 10.098], [0.595, 0.969, 3.585], [7.056, 5.927, 0.356], [8.676, 8.608, 2.153], [4.422, 8.175, 0.389], [5.59, 8.019, 7.966], [4.783, 5.197, 2.522], [9.443, 6.193, 1.794], [1.382, 7.885, 5.596], [6.909, 5.374, 5.84], [9.186, 0.589, 9.519], [7.123, 6.919, 2.939], [8.979, 1.273, 6.528], [1.825, 7.688, 0.789], [4.559, 3.931, 4.729], [0.09, 9.092, 7.747], [7.28, 4.464, 3.324], [2.918, 10.102, 1.97], [6.25, 9.654, 3.118], [0.129, 0.071, 1.275], [9.139, 6.614, 4.713], [8.013, 0.925, 1.549], [6.619, 2.281, 8.118], [2.023, 5.513, 4.52], [3.43, 2.759, 2.156], [2.352, 4.028, 8.01], [3.055, 1.402, 7.181], [0.702, 6.418, 8.677], [9.404, 8.058, 10.207], [3.991, 6.579, 5.804], [10.022, 4.742, 6.287], [0.004, 2.602, 1.301], [7.993, 4.635, 7.975], [5.678, 0.462, 6.049], [1.712, 4.928, 1.339], [0.846, 8.331, 3.061], [5.212, 1.088, 0.866]], "Sc": [[3.31, 4.549, 6.082], [4.844, 9.569, 4.577], [5.741, 5.797, 4.257], [0.263, 4.339, 8.276]]}}, "structure_relaxed_by_dft": {"cubic_cell_side_angstrom": 10.259, "positions_angstrom": {"Al": [[7.01, 8.293, 6.912], [8.649, 9.747, 0.61], [5.801, 4.883, 1.091], [0.077, 4.42, 1.469], [3.9, 4.535, 8.85], [9.225, 0.174, 7.85], [4.404, 0.261, 7.235], [1.285, 10.013, 2.579], [8.531, 5.73, 6.38], [2.42, 2.264, 8.609], [6.567, 3.917, 7.031], [7.822, 4.517, 9.716], [9.506, 1.492, 2.408], [7.123, 1.251, 6.742], [6.389, 0.811, 2.118], [7.279, 2.892, 4.083], [3.321, 8.347, 1.666], [0.689, 4.394, 4.773], [4.316, 2.545, 3.705], [9.724, 7.629, 8.521], [2.699, 7.097, 4.652], [5.635, 1.992, 9.555], [0.352, 1.461, 10.189], [10.196, 8.015, 4.599], [2.272, 1.478, 5.531], [7.709, 7.365, 1.17], [0.111, 7.696, 1.483], [2.205, 7.153, 9.367], [9.705, 0.728, 5.007], [3.309, 4.518, 1.685], [8.598, 5.634, 3.283], [7.55, 8.555, 3.72], [1.675, 9.132, 6.853], [5.541, 8.916, 9.579], [3.443, 1.343, 1.012], [3.973, 7.54, 7.363]], "O": [[1.067, 0.265, 5.886], [6.546, 3.47, 0.191], [7.591, 9.821, 7.533], [0.587, 2.358, 8.623], [3.63, 9.163, 6.275], [3.586, 1.092, 4.421], [2.141, 1.227, 10.099], [3.463, 6.256, 8.503], [6.976, 2.77, 5.76], [9.94, 4.339, 3.335], [5.078, 0.222, 8.838], [7.045, 8.849, 0.239], [6.481, 8.165, 5.21], [4.927, 4.369, 7.435], [1.786, 3.121, 5.331], [8.643, 1.81, 3.929], [2.581, 8.492, 8.252], [8.997, 9.314, 4.706], [3.641, 7.955, 3.418], [5.951, 2.083, 3.245], [4.009, 2.709, 9.399], [4.258, 4.939, 0.246], [8.421, 7.23, 7.366], [9.509, 4.472, 10.088], [0.597, 0.973, 3.587], [7.063, 5.918, 0.36], [8.673, 8.601, 2.156], [4.41, 8.164, 0.381], [5.591, 8.011, 7.965], [4.775, 5.206, 2.528], [9.442, 6.188, 1.791], [1.379, 7.876, 5.601], [6.909, 5.362, 5.828], [9.173, 0.585, 9.517], [7.117, 6.916, 2.936], [8.975, 1.285, 6.522], [1.819, 7.697, 0.792], [4.555, 3.933, 4.734], [0.089, 9.088, 7.749], [7.272, 4.456, 3.3], [2.925, 10.101, 1.968], [6.25, 9.652, 3.123], [0.134, 0.067, 1.28], [9.127, 6.613, 4.706], [8.011, 0.921, 1.554], [6.614, 2.281, 8.111], [2.019, 5.513, 4.516], [3.428, 2.767, 2.154], [2.343, 4.017, 8.017], [3.054, 1.399, 7.168], [0.708, 6.416, 8.668], [9.388, 8.049, 10.203], [3.991, 6.575, 5.798], [10.018, 4.738, 6.278], [0.008, 2.602, 1.297], [7.991, 4.627, 7.964], [5.676, 0.459, 6.044], [1.715, 4.927, 1.304], [0.843, 8.332, 3.069], [5.21, 1.086, 0.865]], "Sc": [[3.304, 4.549, 6.09], [4.842, 9.566, 4.571], [5.726, 5.802, 4.264], [0.251, 4.33, 8.271]]}}, "run_times": ["melt and quench on the learned potential PET-MAD-S 1.6 (with VASP's single points, to correct its pressure), 6 runs (100 atoms): 3,145 to 6,702 s each on 4 vCPUs (AMD EPYC, Intel Xeon).", "r²SCAN+rVV10 relaxation in VASP, 6 runs (100 atoms): 224 to 351 s each on 16 vCPUs (AMD EPYC, Intel Xeon).", "r²SCAN response to a field in VASP, 4 runs (100 atoms): 936 to 1,339 s each on 16 vCPUs (AMD EPYC).", "r²SCAN+rVV10 force constants in VASP, 4 runs (100 atoms): 398 to 1,017 s each on 16 vCPUs (AMD EPYC, Intel Xeon).", "r²SCAN+rVV10 elastic constants in VASP, 6 runs (100 atoms): 614 to 1,135 s each on 16 vCPUs (AMD EPYC, Intel Xeon).", "HSE06 levels in VASP, 4 runs (100 atoms): 128 to 196 s each on 16 vCPUs (AMD EPYC).", "r²SCAN optical spectrum in VASP, 4 runs (100 atoms): 262 to 438 s each on 16 vCPUs (AMD EPYC, Intel Xeon)."]}